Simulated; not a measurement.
{"material": "amorphous SiO₂/largely crystalline HfO₂ with an oxide layer of 75% Y and 25% Sr", "family": "dipole layers between amorphous silica and largely crystalline hafnia", "design": {"dopant": "Sr", "codopant": "Y", "share": 75}, "added_cations_1e14_per_cm2": {"Sr": 1.81, "Y": 5.44}, "method": "Learned potentials made this structure. NEP89 quenched the two films, and PET-MAD relaxed them, and then, with every mass set to 25 u, melted the middle of the stack at 5000 K, held it at 3200 K for 4.5 ps, cooled it to 1400 K in 9 ps and then to 100 K, and relaxed it. r²SCAN at 500 eV (PAW, Γ point, dipole correction) then relaxed it for up to 12 steps, towards 0.12 eV/Å. Atoms tagged 0 stayed where the potentials put them, and those tagged 2 moved as one body. The undoped stacks' and crystalline oxides' values were calculated beforehand in the DFT code, with the same PAW files. A threshold shift is the vacuum step of a blank, which is the same stack with a layer of HfO₂, less this stack's.", "check_against_measurements": "This method missed its check: for six elements, differences between mean shifts were 0.32 V off, where 0.25 was allowed and predicting no change gives 0.44. That supports a large change's direction, and not its size. The other quantities are unchecked. Measured with Sr alone, in other stacks: the most negative of five caps of unknown dose (Kirsch et al., Applied Physics Letters, 2008), whose shifts were 0.25 to 0.6 V in size (Sivasubramani et al., VLSI Symposium 2007). Measured with Y alone, in other stacks: −0.14 V for 0.1 nm of its oxide, and −0.22 V for 0.7 nm (Zheng et al., IEEE Transactions on Electron Devices, 2022).", "limits": "There is no silicon channel, gate metal or fixed charge, and the layer was put at the interface by hand. The potentials have no explicit long-range electrostatics. PET-MAD's energies favour large dipoles more than r²SCAN's do, so it probably exaggerates differences between layers. The slab's free faces can set its gap. The melt's height is fixed by an assumed volume for each oxide, which the added thickness mostly repeats.", "note": "This is one small glass. Its step scatters from glass to glass by 0.6 to 1.2 V, depending on the layer, so only the mean of many is a prediction. A state's shares are as the DFT code divides it among the atoms, and another division would give other shares.", "zero_of_the_shifts": "The blank only adds HfO₂ to HfO₂, which should shift nothing, yet its vacuum step lies 0.26 ± 0.05 V from that of the stack with no layer, for an unknown cause. So the zero of these shifts is unsure by about that much, and those from the blank were mostly more negative than the measured ones.", "threshold_shift_of_all_cells_V": {"mean": -0.587, "standard_error": 0.08, "cells": 128, "mean_from_the_stack_with_no_layer": -0.322}, "r2SCAN": {"vacuum_step_hafnia_less_silica_eV": -0.921, "slab_gap_eV": 3.875, "highest_filled_state_shares": {"O": 0.95, "Si": 0.04, "Hf": 0.0, "Sr": 0.01, "Y": 0.0}, "lowest_empty_state_shares": {"O": 0.52, "Si": 0.0, "Hf": 0.42, "Sr": 0.0, "Y": 0.06}, "threshold_shift_V": -0.418, "largest_force_left_eV_per_angstrom": 0.141, "dopants": {"Sr": {"effective_coordination_number": 5.31, "oxygen_bond_angstrom": 2.57, "share_of_its_oxygens_on_Si": 0.85, "share_of_its_oxygens_on_Hf": 0.31}, "Y": {"effective_coordination_number": 5.33, "oxygen_bond_angstrom": 2.261, "share_of_its_oxygens_on_Si": 0.44, "share_of_its_oxygens_on_Hf": 0.68}}, "Si_O_Si_bridges": 42, "oxygens_on_one_Si": 13, "O_O_bonds": 0}, "structure_from_the_learned_potentials": {"cell_angstrom": [10.5, 10.5, 30.0], "elements": "O Si O O O O Si O O O Si O O O Si O O Si O Si O Si O O O Si O Si Si O Si Si O O O O Si O O O O O Si O O O O O Si Si Si Si O O O O O O O O Si O O Si Si Si O O Si O Si O Hf O O O Hf Hf Hf O O O Hf Hf O O O Hf Hf O O Hf O O O O Hf O O Hf Hf Hf O O O O O O Hf O Hf O O O O O Hf O Hf Hf O Hf O Hf O O O O O O Hf O Hf O O O O O Hf Hf O O O O Sr Y O Y O O O Sr O O Y Y O O O O O Y Y", "tags": "1010111101100101101110101000101111011100001000010010101001000001011011002222222111221221121211111221122211222111212121212121212122112212121112111111111111111111111", "positions_angstrom": [[8.795, 3.743, 15.854], [9.276, 6.598, 9.159], [0.991, 10.099, 9.966], [2.996, 5.014, 5.442], [6.388, 0.067, 11.342], [8.168, 4.671, 12.787], [8.236, 2.996, 12.754], [0.509, 6.191, 12.407], [1.563, 6.036, 7.173], [8.729, 6.465, 10.677], [10.374, 0.286, 10.949], [9.256, 2.443, 7.726], [2.486, 1.594, 9.166], [2.153, 10.336, 14.228], [8.118, 1.306, 7.615], [8.842, 10.345, 10.678], [4.74, 4.279, 12.772], [5.619, 5.34, 8.713], [2.788, 0.34, 11.658], [2.516, 0.221, 10.028], [0.297, 10.281, 12.469], [3.418, 9.474, 7.696], [5.226, 6.743, 12.656], [8.483, 7.932, 8.64], [10.01, 7.888, 15.404], [4.455, 5.193, 6.145], [5.246, 6.572, 5.782], [1.819, 4.564, 6.509], [8.624, 7.644, 14.536], [4.248, 5.209, 7.802], [4.296, 7.074, 14.03], [0.621, 3.362, 10.662], [1.935, 3.432, 11.531], [9.936, 4.355, 11.193], [0.328, 7.123, 9.105], [8.819, 7.069, 13.005], [1.886, 9.902, 12.682], [10.483, 1.851, 10.796], [0.644, 3.569, 9.013], [4.739, 2.2, 7.859], [10.146, 8.079, 6.731], [4.772, 8.794, 7.12], [9.424, 5.716, 12.035], [6.522, 4.073, 8.194], [7.016, 1.912, 6.581], [3.622, 9.763, 9.298], [6.17, 6.789, 8.24], [3.051, 6.045, 11.347], [5.922, 2.996, 7.103], [5.887, 7.631, 6.867], [7.506, 0.9, 10.608], [8.675, 8.676, 7.215], [4.869, 6.212, 15.256], [8.685, 10.321, 7.264], [7.899, 2.3, 11.358], [0.257, 4.085, 6.406], [2.465, 3.141, 7.03], [9.669, 2.634, 13.464], [2.119, 8.528, 7.549], [7.323, 1.287, 9.03], [10.026, 3.853, 7.859], [3.101, 0.407, 6.963], [5.366, 3.873, 5.843], [4.538, 5.475, 11.717], [0.922, 7.451, 7.612], [9.811, 2.724, 15.089], [7.089, 2.534, 13.848], [9.201, 5.213, 8.26], [1.997, 6.744, 12.394], [5.383, 5.367, 10.32], [3.167, 1.871, 7.711], [7.318, 8.254, 6.377], [9.772, 2.34, 23.029], [8.417, 9.343, 24.489], [3.166, 5.839, 24.499], [8.417, 5.839, 24.491], [9.785, 5.838, 23.022], [7.115, 4.087, 24.128], [9.785, 9.341, 23.02], [3.949, 6.004, 20.821], [4.251, 2.356, 20.899], [4.465, 9.19, 20.991], [1.87, 7.589, 24.129], [7.122, 7.59, 24.12], [9.791, 5.764, 20.864], [8.358, 0.603, 22.539], [5.967, 2.342, 24.557], [10.178, 3.924, 19.965], [0.913, 7.395, 17.49], [3.109, 4.082, 22.548], [9.355, 7.274, 18.227], [1.862, 0.591, 24.136], [2.18, 8.677, 16.369], [4.433, 8.666, 14.213], [0.213, 9.623, 17.703], [8.546, 4.104, 18.824], [4.773, 2.391, 17.024], [0.714, 2.34, 24.558], [5.638, 4.087, 22.744], [1.507, 4.043, 17.199], [4.597, 5.556, 17.231], [4.532, 5.84, 23.026], [0.389, 4.087, 22.746], [5.977, 5.845, 24.549], [9.696, 9.478, 20.863], [1.687, 4.239, 19.482], [3.121, 7.592, 22.545], [5.636, 0.594, 22.744], [4.52, 2.341, 23.035], [2.249, 9.965, 20.049], [2.96, 7.919, 20.405], [8.614, 0.727, 19.155], [5.978, 9.338, 24.55], [6.613, 1.524, 16.855], [5.647, 7.591, 22.732], [3.717, 1.214, 18.253], [7.115, 0.592, 24.128], [4.032, 7.913, 18.734], [4.532, 9.341, 23.028], [7.679, 10.352, 20.542], [3.158, 2.342, 24.517], [9.442, 7.584, 20.139], [8.359, 4.081, 22.54], [3.469, 4.164, 20.334], [0.725, 5.843, 24.553], [1.104, 7.512, 19.536], [3.166, 9.343, 24.5], [5.936, 0.033, 19.52], [0.388, 0.594, 22.745], [3.107, 0.603, 22.55], [3.745, 9.716, 15.719], [6.24, 6.634, 17.865], [1.864, 4.087, 24.135], [8.409, 2.342, 24.508], [0.256, 2.604, 18.216], [0.399, 7.59, 22.736], [5.969, 4.16, 16.471], [8.372, 7.592, 22.535], [3.987, 0.51, 20.13], [5.858, 8.53, 18.477], [10.074, 2.254, 20.905], [0.724, 9.337, 24.552], [5.48, 9.369, 16.712], [3.329, 3.662, 16.301], [7.175, 8.363, 11.586], [0.225, 9.916, 15.612], [4.518, 4.034, 18.641], [6.448, 4.735, 14.389], [2.576, 5.958, 17.418], [7.723, 6.469, 15.231], [9.322, 1.227, 15.664], [2.812, 2.795, 13.57], [4.482, 1.118, 15.347], [2.773, 6.525, 13.829], [6.82, 0.539, 14.98], [8.32, 5.626, 17.191], [7.898, 9.121, 14.386], [0.867, 3.028, 15.44], [2.071, 8.367, 12.23], [7.505, 8.457, 19.851], [0.159, 5.488, 17.031], [0.369, 0.457, 19.433], [8.463, 2.274, 17.642]]}, "structure_after_r2SCAN": {"cell_angstrom": [10.5, 10.5, 30.0], "elements": "O Si O O O O Si O O O Si O O O Si O O Si O Si O Si O O O Si O Si Si O Si Si O O O O Si O O O O O Si O O O O O Si Si Si Si O O O O O O O O Si O O Si Si Si O O Si O Si O Hf O O O Hf Hf Hf O O O Hf Hf O O O Hf Hf O O Hf O O O O Hf O O Hf Hf Hf O O O O O O Hf O Hf O O O O O Hf O Hf Hf O Hf O Hf O O O O O O Hf O Hf O O O O O Hf Hf O O O O Sr Y O Y O O O Sr O O Y Y O O O O O Y Y", "tags": "1010111101100101101110101000101111011100001000010010101001000001011011002222222111221221121211111221122211222111212121212121212122112212121112111111111111111111111", "positions_angstrom": [[8.83, 3.641, 15.556], [9.276, 6.598, 9.159], [0.993, 10.102, 9.933], [2.996, 5.014, 5.442], [6.596, 0.239, 11.649], [8.214, 4.755, 12.684], [8.238, 3.102, 12.564], [0.559, 6.25, 12.382], [1.563, 6.036, 7.173], [8.718, 6.466, 10.646], [10.405, 0.322, 10.922], [9.256, 2.443, 7.726], [2.486, 1.594, 9.166], [2.153, 10.34, 14.178], [8.118, 1.306, 7.615], [8.867, 10.415, 10.627], [4.73, 4.358, 12.702], [5.619, 5.34, 8.713], [2.803, 0.393, 11.622], [2.51, 0.225, 10.01], [0.31, 10.294, 12.431], [3.418, 9.474, 7.696], [5.254, 6.837, 12.581], [8.483, 7.932, 8.64], [10.139, 7.686, 15.214], [4.455, 5.193, 6.145], [5.246, 6.572, 5.782], [1.819, 4.564, 6.509], [8.684, 7.606, 14.443], [4.248, 5.209, 7.802], [4.367, 7.236, 13.983], [0.681, 3.397, 10.65], [2.028, 3.493, 11.442], [10.017, 4.421, 11.152], [0.328, 7.123, 9.105], [8.864, 7.121, 12.89], [1.915, 9.941, 12.642], [10.558, 1.878, 10.78], [0.644, 3.569, 9.013], [4.739, 2.2, 7.859], [10.146, 8.079, 6.731], [4.772, 8.794, 7.12], [9.482, 5.764, 11.99], [6.522, 4.073, 8.194], [7.016, 1.912, 6.581], [3.622, 9.763, 9.298], [6.17, 6.789, 8.24], [3.07, 6.142, 11.268], [5.922, 2.996, 7.103], [5.887, 7.631, 6.867], [7.569, 1.0, 10.622], [8.675, 8.676, 7.215], [4.931, 6.286, 15.152], [8.685, 10.321, 7.264], [7.941, 2.493, 11.116], [0.257, 4.085, 6.406], [2.465, 3.141, 7.03], [9.641, 2.596, 13.188], [2.119, 8.528, 7.549], [7.323, 1.287, 9.03], [10.026, 3.853, 7.859], [3.101, 0.407, 6.963], [5.366, 3.873, 5.843], [4.535, 5.564, 11.676], [0.922, 7.451, 7.612], [9.898, 2.698, 14.786], [7.038, 2.62, 13.561], [9.201, 5.213, 8.26], [2.037, 6.829, 12.338], [5.407, 5.403, 10.304], [3.167, 1.871, 7.711], [7.318, 8.254, 6.377], [10.015, 2.042, 22.561], [8.66, 9.046, 24.021], [3.41, 5.542, 24.031], [8.66, 5.541, 24.023], [10.028, 5.54, 22.554], [7.359, 3.789, 23.66], [10.028, 9.043, 22.552], [4.149, 5.676, 20.445], [4.376, 2.06, 20.414], [4.718, 8.801, 20.341], [2.113, 7.291, 23.661], [7.365, 7.292, 23.652], [9.966, 5.49, 20.425], [8.602, 0.306, 22.071], [6.21, 2.044, 24.089], [10.264, 3.646, 19.519], [0.906, 7.213, 17.058], [3.352, 3.784, 22.08], [9.361, 7.118, 17.888], [2.105, 0.294, 23.668], [2.293, 8.529, 16.154], [4.597, 8.808, 14.207], [0.271, 9.443, 17.346], [8.563, 3.774, 18.508], [4.902, 2.345, 16.604], [0.958, 2.042, 24.09], [5.881, 3.789, 22.276], [1.596, 3.907, 16.831], [4.622, 5.547, 17.05], [4.776, 5.542, 22.558], [0.632, 3.789, 22.278], [6.22, 5.547, 24.081], [9.922, 9.244, 20.433], [1.794, 4.036, 19.123], [3.364, 7.294, 22.077], [5.88, 0.296, 22.276], [4.764, 2.043, 22.568], [2.468, 9.65, 19.59], [3.014, 7.599, 19.971], [8.819, 0.48, 18.698], [6.221, 9.04, 24.082], [6.686, 1.399, 16.307], [5.891, 7.293, 22.264], [3.811, 0.855, 17.657], [7.358, 0.295, 23.66], [4.072, 7.227, 18.364], [4.775, 9.044, 22.56], [7.9, 10.188, 20.133], [3.401, 2.045, 24.049], [9.582, 7.342, 19.775], [8.602, 3.783, 22.072], [3.557, 3.888, 19.951], [0.968, 5.545, 24.085], [1.174, 7.286, 19.134], [3.409, 9.045, 24.032], [6.146, -0.034, 19.218], [0.632, 0.296, 22.277], [3.351, 0.306, 22.082], [3.782, 9.777, 15.836], [6.386, 6.406, 17.768], [2.107, 3.789, 23.667], [8.652, 2.044, 24.04], [0.372, 2.41, 17.823], [0.642, 7.292, 22.268], [6.046, 4.124, 16.212], [8.615, 7.294, 22.067], [4.177, 0.258, 19.59], [5.875, 8.189, 18.508], [10.251, 1.964, 20.471], [0.968, 9.039, 24.084], [5.332, 9.116, 16.869], [3.399, 3.456, 15.864], [7.258, 8.37, 11.513], [0.193, 9.81, 15.29], [4.519, 3.801, 18.219], [6.437, 4.799, 14.196], [2.56, 5.768, 16.939], [7.744, 6.463, 15.091], [9.558, 1.191, 15.363], [2.943, 2.703, 13.433], [4.561, 1.048, 14.95], [2.839, 6.699, 13.758], [6.676, 0.522, 14.311], [8.317, 5.395, 16.978], [8.09, 9.136, 14.308], [0.938, 3.104, 15.03], [2.09, 8.44, 12.103], [7.639, 8.274, 19.625], [0.142, 5.253, 16.855], [0.547, 0.236, 19.021], [8.519, 2.01, 17.219]]}, "run_times": ["melt and quench of 2 cells with the learned potential PET-MAD, 64 runs (163 atoms): 2,223 to 6,086 s each on 4 vCPUs (AMD EPYC, Intel Xeon).", "r²SCAN relaxation, 128 runs (163 atoms): 107 to 1,267 s each on 16 vCPUs (AMD EPYC, Intel Xeon).", "HSE06 single point, 4 runs (163 atoms): 440 to 743 s each on 16 vCPUs (AMD EPYC)."]}